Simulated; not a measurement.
{"step": "TiF3* → TiF2* + F*", "face": "C49-TiSi₂(021)", "about": "Part of a network of reactions for the thermal atomic layer deposition of TiSi2 on itself. The slab was cut from the crystal at rev-vdW-DF2's lattice (a = 3.537, b = 13.585, c = 3.572 Å), and is 8.6 Å thick, with its lowest 56% of atoms held and Si outermost. In rev-vdW-DF2 it had the lowest surface energy, by only 0.1%, of 34 endings of 9 low-index faces that aren't polar, each in its smallest cell, at chemical potentials midway between those of the film's equilibria with its two neighbouring solids. In rev-vdW-DF2's tests of this slab with Cl, CO and an adatom, a finer k-mesh than the energies' moved an energy of adsorption by up to 0.010 eV (0.7%), a wider cell (where the site was the same) by 0.01 eV (0.8%), and more held layers by 0.04 eV (3.3%), where the percentages are of those energies' mean size. By rev-vdW-DF2's static energies this ending would take up more Si even at the film's Si-poor limit, so a lone fragment here binds to a face that would probably be partly covered. The solid TiSi2 of a cycle's reactions is the usual form, against which this one's static energy is -0.015 eV an atom in rev-vdW-DF2. The film is taken to be this form of the crystal, though it may grow in another, or be amorphous.", "method": "Plane-wave PAW DFT in our DFT code. rev-vdW-DF2 made the structures and vibrations, from starts that learned potentials proposed, and r²SCAN+rVV10, optB88-vdW and RPBE are single points on those structures. optB88-vdW is close kin to rev-vdW-DF2, so their agreement shows little, and RPBE has no dispersion, so it binds large fragments too weakly. A star marks what is adsorbed. Each fragment is alone in its cell on a clean face, where a film that grows is crowded and rough. Energies are electronic, with no zero-point energy unless they say so. The slab is Ti30Si60, with its lowest 50 atoms held, in a cell of 1.36 nm² by 25 Å, with a dipole correction. Its k-mesh is 2×2 shifted for structures and 3×3 for energies, which are extrapolated from a Gaussian smearing of 0.2 eV. Each energy had a search for lower electronic states. rev-vdW-DF2's also tested for a magnet, and the other methods have spin only where it found one. Wavenumbers are with the slab held still, so by the reduced mass the stretch of a bond to one of its atoms is too low, by up to about half where that atom is much the lighter. Reactants and products are each at their lowest found, and apart, from runs that aren't among those timed here. Atoms count as bonded within 1.22 times the sum of their covalent radii plus 0.1 Å, and hollows of different stacking aren't told apart.", "search": "The learned potential PET-MAD began 18 scans and 40 guesses with the bonds half made, and refined the lowest, which it also tried at 24 other places. Another learned potential climbed from 32 copies of the lowest tops. DFT tried 4 of the lowest paths, and a lower one may exist. Moves between sites and conformers are taken to be faster than the step. One calculator jumped between all these structures, which is the likely cause of any warning on its trajectory's energy.", "known_errors": ["Against 15 barriers of small molecules on Ru, Rh, Ir and NiAl, derived from measurements (three are those of functionals that match molecular beams, one of them RPBE), the mean absolute error was 0.41 eV (46% of the mean size) in rev-vdW-DF2, 0.50 (55%) in r²SCAN+rVV10, 0.35 (39%) in optB88-vdW and 0.16 (18%) in RPBE. On average rev-vdW-DF2 put the 7 from the gas 0.56 eV (77%) too low, the 5 splittings on the surface 0.29 eV (31%) too low and the 3 recombinations 0.28 eV (22%) too high. In rev-vdW-DF2, 29 differences between them of over 0.2 eV (0.87 on average) were 58% off, and 86% had the right sign. So rev-vdW-DF2 missed our pass mark (0.2 eV and 25%, with differences under 50% off and 85% right in sign). RPBE met it. Trends between faces are barely tested. No measured case had a halogen, a precursor or a large ligand, or was on Mo or a silicide.", "In all 26 whole reactions that were checked against tabulated enthalpies (of metal halides, carbonyls and RuO₄), all four methods put the way from the gaseous precursor to the film too far uphill, by a mean 1.6 to 1.9 eV a molecule (47% to 57% of the mean size). Their spread doesn't show this error, and how it's shared among the steps is unknown.", "A random 162 steps were searched again on PET-MAD alone, about three times as hard and from another seed. In rev-vdW-DF2 its top was over 0.1 eV lower (about 14% of a typical barrier) in 24, and that much higher in 11. Only 10 of the lower ones were converged saddles that lead to the products, and those were at most 0.5 eV lower.", "As a test of the program alone, VASP made r²SCAN+rVV10 single points on the same structures for 1099 steps of smaller fragments without spin. Its barriers differed from our DFT code's by a mean 0.004 eV (0.6% of their mean size), and by at most 0.03."], "outcome": "The top is a saddle that was converged on DFT's forces, with a negative curvature along its mode. DFT relaxations from its two sides gave the structures before and after it. Those could stop at 0.05 eV/Å, so either may be a shelf and no true minimum.", "top_above_the_reactants_eV": {"rev-vdW-DF2": 0.73, "r²SCAN+rVV10": 0.77, "optB88-vdW": 0.73, "RPBE": 0.6, "range": "0.17 eV, 24% of their mean size (0.04 eV without RPBE)"}, "reaction_energy_eV": {"rev-vdW-DF2": 0.23, "r²SCAN+rVV10": 0.26, "optB88-vdW": 0.27, "RPBE": 0.12, "range": "0.15 eV, 68% of their mean size (0.04 eV without RPBE)", "signs": "agree"}, "rates": {"about": "By transition-state theory, at kT/h over the highest in free energy of the top and the two sides, with no tunnelling, diffusion or count of equivalent paths. Where two fragments meet, a constant is per site, and is to be multiplied by both coverages. The adsorbate's atoms vibrate harmonically on a rigid slab, with imaginary modes and those under 50 cm⁻¹ raised to that, which understates the entropy of what is loosely bound.", "°C": [200, 300, 400], "forward": {"rev-vdW-DF2_zero_point_change_to_the_top_eV": -0.02, "rev-vdW-DF2_prefactor_over_the_top_at_300_°C_per_s": "6.6e+12", "log10_rate_constant_per_s": {"rev-vdW-DF2": [5.2, 6.6, 7.5], "r²SCAN+rVV10": [4.7, 6.2, 7.2], "optB88-vdW": [5.2, 6.6, 7.5], "RPBE": [6.6, 7.7, 8.5], "range": [1.9, 1.5, 1.3], "range_without_RPBE": [0.5, 0.4, 0.3]}}, "backward": {"rev-vdW-DF2_zero_point_change_to_the_top_eV": -0.01, "rev-vdW-DF2_prefactor_over_the_top_at_300_°C_per_s": "3.5e+12", "log10_rate_constant_per_s": {"rev-vdW-DF2": [7.4, 8.3, 8.9], "r²SCAN+rVV10": [7.1, 8.1, 8.7], "optB88-vdW": [7.8, 8.6, 9.2], "RPBE": [7.5, 8.4, 9.0], "range": [0.7, 0.5, 0.5], "range_without_RPBE": [0.7, 0.5, 0.5]}}}, "in_rev-vdW-DF2": {"apart": {"TiF3*": "Ti to 3 Si and 2 Ti; F to 1 Ti (×2)", "TiF2*": "Ti to 3 Si and 3 Ti; F to 1 Ti", "F*": "F to 1 Si and 1 Ti"}, "along_the_path": {"before": {"eV_against_the_top_on_the_structures_mesh": -0.73, "parting_Ti1–F4_Å": 2.0, "bonded": "Ti to 3 Si and 2 Ti; F to 1 Ti (×2)"}, "top": {"eV_against_the_top_on_the_structures_mesh": 0.0, "parting_Ti1–F4_Å": 3.04, "bonded": "Ti to 3 Si and 3 Ti; F to 1 Ti; F to 1 Si"}, "after": {"eV_against_the_top_on_the_structures_mesh": -0.5, "parting_Ti1–F4_Å": 4.45, "bonded": "Ti to 3 Si and 2 Ti; F to 2 Ti; F to 1 Si"}}, "at_the_top": {"bonds_to_the_slab_Å": {"Ti1–Si(s)": [2.48, 2.52, 2.76], "Ti1–Ti(s)": [3.18, 3.35, 3.37], "F3–Ti(s)": [1.99], "F4–Si(s)": [1.69]}, "own_bonds_Å": {"Ti1–F2": 1.78, "Ti1–F3": 1.93}, "bader_charge_e": -0.61, "bader_charges_e": {"Ti1": 1.62, "F2": -0.62, "F3": -0.72, "F4": -0.89}, "work_function_eV": {"clean": 4.95, "with_it": 5.16}, "d_band_centre_of_the_bonded_atoms_when_clean_eV": 1.01, "largest_move_of_a_slab_atom_Å": 1.17, "wavenumbers_cm-1": "71i 77 102 124 138 198 223 234 365 480 496 694", "structure_Å": "Ti1 0.00 0.00 0.88; F2 0.26 -0.53 2.55; F3 -0.16 1.92 0.84; F4 2.43 1.81 1.08; Si(s) 0.22 -0.04 -1.88; Ti(s) -1.47 -2.10 -1.31; Ti(s) 0.05 2.53 -1.04; Ti(s) 2.76 0.12 -1.02; Si(s) -2.39 -0.16 0.24; Si(s) 1.05 -1.94 -0.35; Si(s) 3.04 3.05 0.10"}}, "doubts": ["Some of these results are doubtful; see the notes after them."], "notes_on_the_results": {"doubts": ["TiF3* moves an atom of the slab by 1.23 Å, so it doesn't simply lie on the face as that was cut.", "TiF2* moves an atom of the slab by 1.24 Å, so it doesn't simply lie on the face as that was cut.", "The top moves an atom of the slab by 1.17 Å, so it doesn't simply lie on the face as that was cut."]}, "run_times": ["a search for a fragment's poses with the learned potential PET-MAD (94 atoms): 505 s on 16 vCPUs (AMD EPYC).", "a search for a step's saddles with the learned potential PET-MAD (94 atoms): 442 s on 16 vCPUs (AMD EPYC).", "rev-vdW-DF2 search for a saddle and its ends in our DFT code, with the learned potential PET-MAD choosing the steps, 2 runs (94 atoms): 817 to 1,057 s each on 16 vCPUs (AMD EPYC, Intel Xeon).", "rev-vdW-DF2 relaxation of a slab in our DFT code (90 atoms): 52 s on 16 vCPUs (Intel Xeon).", "rev-vdW-DF2 single point on a slab in our DFT code, with a search for lower electronic states, 3 runs (90 to 94 atoms): 31 to 464 s each on 16 vCPUs (AMD EPYC, Intel Xeon).", "r²SCAN+rVV10 single point on a slab in our DFT code, with a search for lower electronic states, 2 runs (90 to 94 atoms): 119 to 244 s each on 16 vCPUs (AMD EPYC, Intel Xeon).", "optB88-vdW single point on a slab in our DFT code, with a search for lower electronic states, 2 runs (90 to 94 atoms): 33 to 68 s each on 16 vCPUs (AMD EPYC, Intel Xeon).", "RPBE single point on a slab in our DFT code, with a search for lower electronic states, 2 runs (90 to 94 atoms): 44 to 69 s each on 16 vCPUs (AMD EPYC, Intel Xeon).", "searches for saddles and their ends with a learned potential, and not DFT (94 atoms): 18 s on one shared H100.", "rev-vdW-DF2 force constants of an adsorbate by finite differences in our DFT code (94 atoms): 397 s on 16 vCPUs (Intel Xeon)."]}